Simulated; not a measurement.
{"formula": "Zn3V2TeO10", "space_group": "P2_1/c", "property": "spin–orbit splittings at the band edges", "method": {"name": "r²SCAN with spin–orbit coupling", "program": "dft", "known_error": "In our tests on 11 semiconductors with no atom heavier than tellurium, r²SCAN's split-off energies were typically 5% under the measured ones (in Carrier and Wei, arXiv:cond-mat/0403409), while its gaps are usually too narrow, and its spin splittings have had only one test against measurement (Sakano et al., arXiv:1205.3005)."}, "notes": ["The bands, and so the gap, were made self-consistent with spin–orbit coupling, with no atom moved.", "The crystal has an inversion, which with time reversal keeps every level twofold, so no band's spins are split.", "The remaining notes are on the crystal's structure and ground state.", "In our tests on thirteen oxides of pentavalent V, the gap in r²SCAN was from 13% narrower than the measured one to 30% wider, and more often wider."], "values": {"r²SCAN_gap_without_the_coupling_eV": 3.13, "r²SCAN_gap_with_the_coupling_eV": 3.12, "valence_top_at": "Γ", "conduction_bottom_at": "Γ", "valence_spin_splitting_meV": 0, "valence_spin_splitting_coefficient_α_eV_Å": 0, "conduction_spin_splitting_meV": 0, "conduction_spin_splitting_coefficient_α_eV_Å": 0}, "measured": ["Measured on Zn3V2TeO10 (monoclinic): band gap 2.96 eV."], "structure": {"cell": {"a": 5.247, "b": 30.438, "c": 5.499, "beta": 98.67}, "sites": [["Zn", "4e", 0.0793, 0.2267, 0.2163], ["Zn", "4e", 0.1933, 0.0581, 0.3541], ["Zn", "4e", 0.2776, 0.6297, 0.2309], ["V", "4e", 0.2533, 0.5551, 0.7808], ["V", "4e", 0.4273, 0.7055, 0.7702], ["Te", "4e", 0.1724, 0.1311, 0.9272], ["O", "4e", 0.0146, 0.1641, 0.1588], ["O", "4e", 0.105, 0.5848, 0.5147], ["O", "4e", 0.1162, 0.5789, 0.0171], ["O", "4e", 0.1848, 0.5018, 0.7608], ["O", "4e", 0.1851, 0.7397, 0.6426], ["O", "4e", 0.3023, 0.2309, 0.5665], ["O", "4e", 0.3154, 0.6683, 0.9473], ["O", "4e", 0.3858, 0.0996, 0.1724], ["O", "4e", 0.4283, 0.0646, 0.6703], ["O", "4e", 0.4695, 0.1761, 0.9772]], "relaxed_in": "r²SCAN", "starting_structure": "a calculated one from the Materials Project"}, "ground_state": {"method": "r²SCAN", "program": "dft", "energy_above_hull_meV_per_atom": 0, "magnetic_order": "none"}, "notes_on_the_results": {"notes": ["Without the coupling, neither edge is a threefold level that lies clear of the other bands, so no split-off energy is given."]}, "run_times": {"this_property": ["r²SCAN+SOC single point with band energies (64 atoms, 20 k-points, with a search for the band edges over many further k-points): 94 s on 16 vCPUs (AMD EPYC)."]}}